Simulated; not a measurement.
{"formula": "Mg(OH)2", "space_group": "P-3m1", "property": "relaxed structure and ground state", "method": {"name": "PBE0", "program": "dft", "in_general": "The crystal is relaxed with density functional theory in a plane-wave PAW code, using PBE0, a hybrid functional with a quarter of exact exchange, with spin. DFT starts from a learned potential's guess (PET-MAD or PET-OMat) where that lies near the starting structure, and from the starting structure too where the guess goes far. A few collinear magnetic orders are tried wherever a moment survives, and the relaxation keeps the starting symmetry unless such an order lowers it. All this is at 0 K, for perfectly ordered crystals, without zero-point energy, spin–orbit coupling, a Hubbard U or long-range dispersion forces. Here r²SCAN relaxes each crystal first and searches its magnetic orders. PBE0 then relaxes it again on a coarser k-mesh, and its energy is corrected to the usual mesh by the change that r²SCAN shows between the two. In HSE06, where we tested it, that leaves an error of about 2 meV per atom in an insulator, and up to 20 in a metal. Where both functionals give a crystal no moments and a gap of over 0.15 eV, and r²SCAN shows that the coarser mesh displaces its structure, that is corrected in the same way."}, "structure": {"cell": {"a": 3.15, "c": 4.777}, "sites": [["Mg", "1a", 0, 0, 0], ["O", "2d", "1/3", "2/3", 0.2167], ["H", "2d", "1/3", "2/3", 0.4169]], "relaxed_in": "PBE0", "starting_structure": "a measured one from the Crystallography Open Database", "before_relaxation": {"space_group": "P-3m1", "cell": {"a": 3.142, "c": 4.766}, "sites": [["Mg", "1a", 0, 0, 0], ["O", "2d", "1/3", "2/3", 0.2216], ["H", "2d", "1/3", "2/3", 0.4303]]}}, "values": {"volume_Å3_per_atom": 8.21, "density_g_per_cm3": 2.36, "formation_energy_eV_per_atom": -1.802, "band_gap_eV": 6.92, "least_direct_gap_eV": 6.92, "magnetic_order": "none"}, "measured": ["Measured at an unlisted temperature: a = 3.142 Å and c = 4.766 Å (Neues Jahrbuch für Mineralogie. Monatshefte, page 137, 1967; COD 1000054). The relaxed volume is 0.7% larger. In the measured cell, the relaxed fractional coordinates put every atom within 0.07 Å of its measured place."], "notes_on_the_results": {"notes": ["Relaxed Mg(OH)₂: space group P-3m1, 5 atoms in the primitive cell, 8.21 Å³ per atom, 2.36 g/cm³", "Neighbours: Mg has 6 O at 2.09 Å [MgO₆ octahedron, angles 82 to 98°]. O has 1 H at 0.96 Å and 3 Mg at 2.09 Å. H has 1 O at 0.96 Å, and faces 3 O at 2.52 Å (O–H···O 134°). The shortest Mg–Mg distance is 3.15 Å.", "The strongest bonds, judged by their lengths, form layers, and the shortest contact between those is H–H at 1.98 Å. Between atoms other than H it is O–O at 3.26 Å.", "Formation energy: −1.802 eV per atom, from hcp Mg (space group P6_3/mmc), O₂ molecules and H₂ molecules.", "Magnetism: no moments.", "r²SCAN had relaxed the crystal to 8.01 Å³ per atom.", "Band gap (PBE0): 6.92 eV, direct, at Γ. On this structure r²SCAN's gap is 5.04 eV, and direct."]}, "run_times": {"this_calculation": ["r²SCAN single point, 3 runs (5 atoms): from 1 s (100 k-points) to 5 s (1,125 k-points) on 4 vCPUs (Intel Xeon), summing to 10 s.", "r²SCAN relaxation, 2 runs (5 atoms): 3 s (1,176 k-points, 2 steps) and 18 s (245 k-points, 10 steps) on 4 vCPUs (Intel Xeon).", "PBE0 relaxation (5 atoms, 100 k-points, 7 steps): 13 s on 16 vCPUs (Intel Xeon).", "r²SCAN single point with band energies, 2 runs (5 atoms, 245 k-points): 2 s (bands at 192 k-points) and 3 s (bands at 4 k-points) on 4 vCPUs (Intel Xeon).", "PBE0 single point (5 atoms, 144 k-points): 27 s on 16 vCPUs (Intel Xeon).", "Together these used 13 vCPU-minutes."]}}